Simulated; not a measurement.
{"formula": "La2O2Te", "space_group": "I4/mmm", "property": "point defect", "of": {"defect": "N on Te's site"}, "method": {"name": "HSE06 supercell at one k-point, with the atoms held where r²SCAN left them after a search in PBEsol, and corrected for its size", "program": "VASP 6.6.1, with our DFT code for the band gap and the permittivities, and pydefect 0.10.1 for the correction", "known_error": "Only two deep acceptors' levels were checked, which were 0.06 and 0.13 eV deeper than measured."}, "notes": ["Charges from +1 to −1 were calculated, in a supercell of 60 atoms whose images lie 11.7 Å apart. There, at one mean-value k-point, away from Γ, VASP relaxed nine defect structures with PBEsol, and then, with r²SCAN, the best at each charge that the defect held. A relaxation stops, often at its first step in the second functional, once it is predicted to gain under 4 meV more in the first or 8 meV in the second, and that gain is counted. One that runs out of steps may have up to 50 meV left. The size correction (after Kumagai and Oba) uses a static permittivity of 16 to 24 by axis.", "The remaining notes are on the crystal's structure and ground state.", "The gap in r²SCAN is typically 20 to 30% too narrow, by our tests.", "With spin–orbit coupling a gap in r²SCAN is usually too narrow, so it needn't be nearer the real one than the gap without."], "caution": "Some of these results are doubtful; see the notes after them.", "structure": {"cell": {"a": 4.131, "c": 13.159}, "sites": [["La", "4e", 0, 0, 0.3409], ["O", "4d", 0, 0.5, 0.25], ["Te", "2a", 0, 0, 0]], "relaxed_in": "r²SCAN", "starting_structure": "a measured one from the Crystallography Open Database"}, "values": {"host_band_gap_eV": 2.78, "stable_charges": [1, -1], "transition_levels": [{"charges": "+1/-1", "above_valence_band_eV": 1.84, "below_conduction_band_eV": 0.94}]}, "ground_state": {"method": "r²SCAN", "program": "our DFT code", "energy_above_hull_meV_per_atom": 0, "magnetic_order": "none"}, "notes_on_the_results": {"notes": ["VASP then ran HSE06 on three of the defect's structures and on the perfect cell, with the atoms held. Those are the states that were stable in r²SCAN or might become so, and the hybrid hasn't tested any other charge. The valence-band top is the perfect cell's highest level, moved by r²SCAN's step from its k-point to the true top, and the gap of 2.8 eV is HSE06's by our DFT code. These values leave out spin–orbit coupling, which narrows the ground state's gap by 0.19 eV.", "As the Fermi level rises through the gap, the defect's charge goes from +1 to −1. (+1/−1) lies 1.84 eV above the valence-band top and 0.94 eV below the conduction-band bottom. It takes more than one electron at once (negative U), and there the charge 0 lies 0.18 eV higher.", "Counting from the valence-band top, the study from r²SCAN's energies, in the same gap, has (+1/−1) at 1.71 eV.", "At a charge of −1, it has 2 La at 2.28 Å, 2 Te at 3.51 Å and 4 O at 3.61 Å, where Te had 8 La at 3.59 Å, 8 O at 3.88 Å and 4 Te at 4.13 Å (of which 6 La are now 3.80 to 4.81 Å away, 4 O are now 4.53 Å away and 2 Te are now 4.94 Å away), and lies 1.4 Å off the site. At a charge of +1, it has 1 Te at 2.12 Å, 4 La at 2.79 to 2.87 Å and 2 O at 3.29 Å, where Te had 8 La at 3.59 Å, 8 O at 3.88 Å and 4 Te at 4.13 Å (of which 4 La are now 5.13 to 5.19 Å away, 6 O are now 4.31 to 5.27 Å away and 3 Te are now 4.40 to 5.92 Å away), and lies 2.1 Å off the site.", "Much of the conduction-band bottom lies on La, whose 4f levels r²SCAN misplaces, so the defect's levels are less sure than usual.", "At a charge of +1 it has moved so far that it is really an interstitial beside a vacancy. Only the nearest neighbours are listed, so longer bonds may be left out.", "HSE06 often makes so wide a gap too narrow, by a few tenths of an eV or, in the widest, by over 2 eV, so levels may lie further from one edge or both than is given, and one just inside the true gap may be missed."]}, "run_times": {"this_property": ["Our DFT code, r²SCAN single point (5 atoms, 100 k-points): 5 s on 4 vCPUs (AMD EPYC).", "Our DFT code, HSE06 single point with band energies (5 atoms, 147 k-points, bands at 4 k-points): 54 s on 16 vCPUs (AMD EPYC).", "Our DFT code, r²SCAN single point with band energies (5 atoms, 147 k-points, bands at 4 k-points): 6 s on 4 vCPUs (AMD EPYC).", "Our DFT code, r²SCAN DFPT Γ-point phonons, permittivity and Born charges with their ground state (5 atoms, 147 k-points, further k-points of its own for the field's response): 46 s on 4 vCPUs (AMD EPYC).", "pydefect, finite-size charge corrections, 10 runs: 2 s each on 4 vCPUs, summing to 20 s.", "Its runs, timed or not, include those on the perfect crystal, and the semilocal search for the defect's structures."]}}